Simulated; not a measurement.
{"formula": "Ca3Ni4P4", "space_group": "Immm", "property": "plasma frequency and Fermi velocity", "method": {"name": "r²SCAN", "program": "The DFT code and BoltzTraP2 26.3.1", "known_error": "In our tests on 28 metals, its plasma frequencies missed the measured ones by 13% in the median and were mostly too high, most of all in the magnets Fe and FeSn, at 1.7 and 2.6 times the measured."}, "notes": ["BoltzTraP2 interpolated the bands from 3916 irreducible k-points. The sums over the Fermi surface are at 300 K, without spin–orbit coupling. The plasma frequency is Drude's, unscreened. All electrons are taken to have one mean free path λ, which isn't calculated. Correlations that make electrons heavier are left out."], "structure": {"cell": {"a": 3.871, "b": 3.988, "c": 22.581}, "sites": [["Ca", "2a", 0, 0, 0], ["Ca", "4j", 0.5, 0, 0.1477], ["Ni", "4i", 0, 0, 0.2495], ["Ni", "4j", 0.5, 0, 0.4025], ["P", "4i", 0, 0, 0.4474], ["P", "4j", 0.5, 0, 0.3042]], "relaxed_in": "r²SCAN", "starting_structure": "a calculated one from the Alexandria database"}, "values": {"plasma_frequency_eV": 3.58, "rms_fermi_velocity_1e5_m_per_s": 3.74, "resistivity_times_mean_free_path_1e-16_ohm_m2": 15.0, "lowest_plasma_frequency_eV": 3.21, "highest_plasma_frequency_eV": 4.19, "resistivity_times_mean_free_path_along_best_axis_1e-16_ohm_m2": 11.3, "resistivity_times_mean_free_path_along_worst_axis_1e-16_ohm_m2": 20.6}, "ground_state": {"method": "r²SCAN", "program": "dft", "energy_above_hull_meV_per_atom": 10, "magnetic_order": "none"}, "notes_on_the_results": {"notes": ["The plasma frequency is 4.19 eV along a, 3.25 along b and 3.21 along c, with a root mean square of 3.58. On their own k-mesh, these sums have 0.55 states per eV and atom at the Fermi level.", "The resistivity times λ is 11.3 × 10⁻¹⁶ Ω m² along a, 15.9 along b and 20.6 along c, with a harmonic mean of 15.0."]}, "run_times": {"this_property": ["r²SCAN single point with band energies, 12 runs (11 atoms, 240 k-points): from 13 s (bands at 87 k-points) to 39 s (bands at 1,306 k-points) on 16 vCPUs (AMD EPYC), summing to 4.9 min.", "BoltzTraP2, band interpolation and Boltzmann transport, 4 runs (11 atoms, 6 bands): from 3 s (87 irreducible k-points) to 10 s (1,371 irreducible k-points) on 4 vCPUs (AMD EPYC), summing to 22 s.", "BoltzTraP2, band interpolation and Boltzmann transport (11 atoms, 6 bands, 3,916 irreducible k-points): 2.7 min on 32 vCPUs (AMD EPYC).", "Together these used 2.8 vCPU-hours."]}}